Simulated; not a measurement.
{"formula": "Cu2ZnSnSe4", "space_group": "I-42m", "property": "relaxed structure and ground state", "method": {"name": "PBEsol", "program": "VASP 6.6.1", "in_general": "The crystal is relaxed with density functional theory in VASP, a plane-wave PAW code, using PBEsol, a GGA functional, with spin. DFT starts from a learned potential's guess (PET-MAD or PET-OMat) where that lies near the starting structure, and from the starting structure too where the guess goes far. A few collinear magnetic orders are tried wherever a moment survives, and the relaxation keeps the starting symmetry unless such an order lowers it. All this is at 0 K, for perfectly ordered crystals, without zero-point energy, spin–orbit coupling, a Hubbard U or long-range dispersion forces. VASP gives the energies, forces and stresses, and our own optimiser moves the atoms and the cell, with the stress corrected for the finite cutoff."}, "structure": {"cell": {"a": 5.662, "c": 11.318}, "sites": [["Cu", "4d", 0, 0.5, 0.25], ["Zn", "2a", 0, 0, 0], ["Sn", "2b", 0, 0, 0.5], ["Se", "8i", 0.2396, 0.2396, 0.136]], "relaxed_in": "PBEsol", "starting_structure": "a calculated one from the Materials Project", "before_relaxation": {"space_group": "I-42m", "cell": {"a": 5.758, "c": 11.521}, "sites": [["Cu", "4d", 0, 0.5, 0.25], ["Zn", "2a", 0, 0, 0], ["Sn", "2b", 0, 0, 0.5], ["Se", "8i", 0.2409, 0.2409, 0.1352]]}}, "values": {"volume_Å3_per_atom": 22.68, "density_g_per_cm3": 5.74, "formation_energy_eV_per_atom": -0.359, "band_gap_eV": 0.0, "magnetic_order": "none"}, "notes_on_the_results": {"notes": ["Relaxed Cu₂ZnSnSe₄: space group I-42m, 8 atoms in the primitive cell, 22.68 Å³ per atom, 5.74 g/cm³", "Neighbours: Cu has 4 Se at 2.38 Å [CuSe₄ tetrahedron, angles 107 to 114°]. Zn has 4 Se at 2.46 Å [ZnSe₄ tetrahedron, angles 103 to 113°]. Sn has 4 Se at 2.59 Å [SnSe₄ tetrahedron]. Se has 2 Cu at 2.38 Å, 1 Zn at 2.46 Å and 1 Sn at 2.59 Å.", "Formation energy: −0.359 eV per atom, from fcc Cu (space group Fm-3m), hcp Zn (space group P6_3/mmc), white Sn (space group I4_1/amd; PBEsol puts this form 30 meV per atom lower than grey Sn) and trigonal Se (space group P3_121).", "Magnetism: no moments. No lower state came from starting with parallel spins.", "Band gap (PBEsol): none, as the valence and conduction bands overlap, by at least 0.06 eV. The density of states at the Fermi level, averaged over about 0.1 eV, is 0.03 per eV per atom."], "on_the_method": {"caveats": ["This is the stannite ordering. Neutron studies find the kesterite ordering, with Cu and Zn partly mixed."]}}, "run_times": {"this_calculation": ["VASP, PBEsol single point, 4 runs (8 atoms): from 22 s (32 k-points, spin-polarised, light settings) to 54 s (147 k-points, spin-polarised, light settings) on 16 vCPUs, summing to 2.5 min.", "The learned potential PET-OMat, finite-difference Hessian to precondition DFT's relaxation (8 atoms): 10 s on 4 vCPUs (AMD EPYC).", "VASP, PBEsol relaxation (8 atoms, 147 k-points, 3 steps): 1.8 min on 16 vCPUs (Intel Xeon).", "VASP, PBEsol single point with band energies (8 atoms, 245 k-points, bands at 247 k-points): 2.8 min on 16 vCPUs (Intel Xeon).", "Together these used 1.9 vCPU-hours."]}}